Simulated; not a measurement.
{"formula": "La3ScAl2O9", "space_group": "P-3m1", "property": "refractive index and optical absorption", "method": {"name": "r²SCAN by independent particles, moved to HSE06's gap, without excitons, local fields, phonons or spin–orbit coupling", "program": "dft", "known_error": "In our tests on 54 crystals with direct gaps over 1.2 eV, it missed the refractive index measured below the gap by 3% on average, while Abbe numbers were about a quarter too high, and absorption near the edge was often only half the measured."}, "notes": ["r²SCAN misplaces the f levels of La, so the transitions from or to them are unreliable.", "The remaining notes are on the crystal's structure and ground state.", "The gap in r²SCAN is typically 20 to 30% too narrow, by our tests."], "values": {"refractive_index_at_long_wavelengths": 2.09, "electronic_permittivity": 4.36, "refractive_index_at_589_nm": 2.13, "birefringence_at_long_wavelengths": 0.004, "birefringence_at_589_nm": 0.004, "abbe_number": 36, "onset_of_direct_absorption_at_1_per_μm_eV": 5.39, "onset_above_band_gap_eV": 0.79, "onset_of_direct_absorption_at_10_per_μm_eV": 5.53, "direct_absorption_at_589_nm_per_μm": 0, "efficiency_of_an_ideal_solar_cell_0.5_μm_thick_by_direct_absorption_percent": 0.0}, "structure": {"cell": {"a": 5.464, "c": 6.724}, "sites": [["La", "1a", 0, 0, 0], ["La", "2d", "1/3", "2/3", 0.325], ["Sc", "1b", 0, 0, 0.5], ["Al", "2d", "1/3", "2/3", 0.8386], ["O", "3e", 0.5, 0, 0], ["O", "6i", 0.173, 0.827, 0.6782]], "relaxed_in": "r²SCAN", "starting_structure": "a calculated one from the Alexandria database"}, "ground_state": {"method": "r²SCAN", "program": "dft", "energy_above_hull_meV_per_atom": 51, "magnetic_order": "none"}, "notes_on_the_results": {"notes": ["Every transition is moved up by 0.88 eV, which makes the least direct gap 4.78 eV, as in HSE06. The band gap in HSE06 is 4.59 eV, and without phonons nothing is absorbed between the two.", "The transition across r²SCAN's least direct gap, at Γ, is weak: its Kane energy 2|p|²/m is 0.02 eV, as a mean over polarisations. Several states lie at each end, and the Kane energy is summed over those at one end. The first transition at that point whose mean Kane energy is 1 eV or more lies 1.29 eV higher.", "Direct absorption that is under 1 per μm, but can still matter in a thick piece, begins at the least direct gap of 4.78 eV.", "The polarisations' onsets lie close together: their spread, from where one reaches 1 per μm to where all do, is 0.01 eV.", "Up to 12 eV, the mean ε₂, smoothed by 0.1 eV, has peaks of 5.1 at 6.4 eV, 6.5 at 8.1 eV, 6.4 at 8.9 eV and 5.3 at 10.4 eV.", "The onsets share the error of HSE06's gap. In our tests on crystals other than halides to which it gave 4 to 6 eV, HSE06 missed 14 measured band gaps by 0.4 eV on average, nearly always too narrow, and 28 edges of absorption by as much, either way."]}, "run_times": {"this_property": ["HSE06 single point with band energies (15 atoms, 36 k-points, bands at 2 k-points): 12 s on 16 vCPUs (AMD EPYC).", "r²SCAN single point with independent-particle optics (15 atoms, 5×5×5 k-mesh, 134 bands, k·p interpolation between the k-points): 55 s on 4 vCPUs (AMD EPYC).", "r²SCAN single point with independent-particle optics (15 atoms, 5×5×5 k-mesh, 1 k-point for the optics, 66 empty bands): 12 s on 4 vCPUs (AMD EPYC).", "Together these used 7.7 vCPU-minutes."]}}